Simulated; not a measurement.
{"formula": "C12H16Cl2N4Ni", "space_group": "P2_1/c", "property": "electric field gradients and quadrupole couplings", "method": {"name": "r²SCAN+rVV10", "program": "our DFT code", "known_error": "In our tests on 74 crystals, none a known magnet or with a U, 83 quadrupole couplings lay typically 10% from the measured ones, but small ones can be far off, and in four salts with nearly degenerate d orbitals Fe's Mössbauer splittings were mostly 1.6 to 3 times too large."}, "notes": ["The gradients are for atoms at rest. Vzz is the tensor's principal value of largest size. A coupling is the size of eQVzz/h, for the isotope's tabulated quadrupole moment Q (Stone, IAEA, INDC(NDS)-0833, 2021). A site's number counts its element's sites in the structure's order.", "The gradient at Ni is less sure than the known error says. In our repeats of gradients over 0.3 × 10²¹ V/m² that passed our other checks, our DFT code's and VASP's sizes differed by over a quarter at 17 of 48 sites of Ni and 12 of 44 of Ir, against 4% of all others.", "The gradients are those of the magnetic state, whose order, uneven filling of the orbitals or slight distortion can give a site a gradient or an asymmetry that the structure's symmetry forbids. Where it makes a site's atoms differ, the largest is given. An NQR line leaves out the hyperfine field of that order, which would split it.", "Our tests had no ²H, and no ¹⁴N in a molecule. Where water or a CH₃, NH₃ or NH₄ group turns, a measured coupling is an average, and can be far smaller.", "The remaining notes are on the crystal's structure and ground state.", "Without a U, the gap in r²SCAN+rVV10 of a compound with moments on an open d shell can be several times too narrow.", "r²SCAN+rVV10 can choose the wrong magnetic order, or give one to a crystal that really has none."], "caution": "The crystal's structure or ground state is in some doubt; see the notes after the results.", "values": {"sites": {"N1": {"Vzz_1e21_V_per_m2": -6.94, "asymmetry": 0.45, "isotope": "14N", "quadrupole_coupling_size_MHz": 3.43, "highest_NQR_line_MHz": 2.95}, "N2": {"Vzz_1e21_V_per_m2": -7.08, "asymmetry": 0.42, "isotope": "14N", "quadrupole_coupling_size_MHz": 3.5, "highest_NQR_line_MHz": 2.99}, "H1": {"Vzz_1e21_V_per_m2": 3.06, "asymmetry": 0.12, "isotope": "2H", "quadrupole_coupling_size_MHz": 0.212, "highest_NQR_line_MHz": 0.165}, "H2": {"Vzz_1e21_V_per_m2": 3.05, "asymmetry": 0.13, "isotope": "2H", "quadrupole_coupling_size_MHz": 0.211, "highest_NQR_line_MHz": 0.165}, "H3": {"Vzz_1e21_V_per_m2": 3.49, "asymmetry": 0.12, "isotope": "2H", "quadrupole_coupling_size_MHz": 0.241, "highest_NQR_line_MHz": 0.188}, "H4": {"Vzz_1e21_V_per_m2": 3.5, "asymmetry": 0.12, "isotope": "2H", "quadrupole_coupling_size_MHz": 0.242, "highest_NQR_line_MHz": 0.189}, "H5": {"Vzz_1e21_V_per_m2": 2.88, "asymmetry": 0.07, "isotope": "2H", "quadrupole_coupling_size_MHz": 0.199, "highest_NQR_line_MHz": 0.153}, "H6": {"Vzz_1e21_V_per_m2": 2.89, "asymmetry": 0.06, "isotope": "2H", "quadrupole_coupling_size_MHz": 0.2, "highest_NQR_line_MHz": 0.153}, "H7": {"Vzz_1e21_V_per_m2": 2.88, "asymmetry": 0.06, "isotope": "2H", "quadrupole_coupling_size_MHz": 0.199, "highest_NQR_line_MHz": 0.153}, "H8": {"Vzz_1e21_V_per_m2": 2.86, "asymmetry": 0.07, "isotope": "2H", "quadrupole_coupling_size_MHz": 0.198, "highest_NQR_line_MHz": 0.152}, "Ni": {"Vzz_1e21_V_per_m2": 6.88, "asymmetry": 0.13, "isotope": "61Ni", "quadrupole_coupling_size_MHz": 26.9, "highest_NQR_line_MHz": 13.5}, "C1": {"Vzz_1e21_V_per_m2": -2.58, "asymmetry": 0.36}, "C2": {"Vzz_1e21_V_per_m2": -2.62, "asymmetry": 0.34}, "C3": {"Vzz_1e21_V_per_m2": 2.6, "asymmetry": 0.19}, "C4": {"Vzz_1e21_V_per_m2": 2.42, "asymmetry": 0.25}, "C5": {"Vzz_1e21_V_per_m2": 2.64, "asymmetry": 0.18}, "C6": {"Vzz_1e21_V_per_m2": 2.89, "asymmetry": 0.06}, "Cl": {"Vzz_1e21_V_per_m2": 6.41, "asymmetry": 0.07, "Vzz_axis": "towards a neighbouring Ni", "isotope": "35Cl", "quadrupole_coupling_size_MHz": 12.7, "highest_NQR_line_MHz": 6.34}}}, "structure": {"cell": {"a": 11.371, "b": 5.626, "c": 11.797, "beta": 114.54}, "sites": [["N", "4e", 0.1425, 0.1445, 0.1604], ["N", "4e", 0.159, 0.6772, 0.497], ["H", "4e", 0.1119, 0.1926, 0.2277], ["H", "4e", 0.1367, 0.6596, 0.9546], ["H", "4e", 0.1686, 0.2954, 0.1291], ["H", "4e", 0.1865, 0.5668, 0.444], ["H", "4e", 0.3146, 0.0813, 0.3974], ["H", "4e", 0.3453, 0.0116, 0.601], ["H", "4e", 0.473, 0.7492, 0.4754], ["H", "4e", 0.4876, 0.0484, 0.8248], ["Ni", "2a", 0, 0, 0], ["C", "4e", 0.2439, 0.5273, 0.7076], ["C", "4e", 0.2519, 0.695, 0.6232], ["C", "4e", 0.3244, 0.5476, 0.8335], ["C", "4e", 0.34, 0.619, 0.1664], ["C", "4e", 0.4118, 0.7649, 0.3765], ["C", "4e", 0.4198, 0.598, 0.293], ["Cl", "4e", 0.0402, 0.1847, 0.3784]], "relaxed_in": "r²SCAN+rVV10", "starting_structure": "a measured one from the Crystallography Open Database"}, "ground_state": {"method": "r²SCAN+rVV10", "program": "our DFT code", "energy_above_hull_meV_per_atom": 139, "magnetic_order": "ferromagnetic", "kind_of_order_is_decided_in_this_method": false}, "notes_on_the_results": {"notes": ["Among the atoms of Cl, Vzz lies along 2 different directions.", "By Löwdin's projections, Cl's p orbital along the axis of Vzz holds 1.82 electrons, and the two across it 1.93 each on average. These counts move charge from anions to cations, so they compare only between sites with like neighbours, and to about 0.03 electron. In our tests an imbalance of under 0.2 electron followed the gradient poorly.", "The remaining notes are on the crystal's structure and ground state.", "Its volume ends 6% smaller than in the measured structure from which it began. The calculation leaves out thermal and zero-point expansion.", "The magnetic order is undecided, since the lowest states are too close to rank with confidence.", "The gap depends on the order: in r²SCAN+rVV10 and on the same k-points, another state, with opposed spins and no net moment, has a gap that is 0.07 eV wider."]}, "run_times": {"this_property": ["Our DFT code, r²SCAN+rVV10 single point with electric field gradients (70 atoms, 60 k-points, spin-polarised): 70 s on 16 vCPUs (AMD EPYC).", "Our DFT code, r²SCAN+rVV10 single point (70 atoms, 60 k-points, spin-polarised): 88 s on 16 vCPUs (AMD EPYC).", "Together these used 42 vCPU-minutes."]}}